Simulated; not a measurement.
{"formula": "LaAcAs2", "space_group": "R-3m", "property": "relaxed structure and formation energy", "method": {"name": "r²SCAN+rVV10", "program": "dft", "known_error": "On compounds with a large volume per atom in our tests, it missed measured formation enthalpies by 0.06 eV per atom and volumes by 1.7% on average."}, "notes": ["A learned potential took the relaxation's first steps, and DFT finished it. No distortion of lower symmetry was looked for, except any that an order of spins or orbitals brings, so the crystal may be unstable against one.", "The hull is built from a list of measured and predicted phases of these elements, in the same method. Most of those were relaxed by a learned potential and then loosely by DFT, which in a few left the potential's cell as it was.", "The formation energy is relative to double hcp La, fcc Ac and grey As.", "Our list of phases has no other structure of this formula, so none was compared.", "Actinium has no stable isotope, so this crystal is radioactive.", "With spin–orbit coupling a gap in r²SCAN+rVV10 is usually too narrow, so it needn't be nearer the real one than the gap without."], "caution": "Some of these results are doubtful; see the notes after them.", "structure": {"cell": {"a": 4.452, "c": 21.817}, "sites": [["La", "3a", 0, 0, 0], ["Ac", "3b", 0, 0, 0.5], ["As", "6c", 0, 0, 0.2532]], "relaxed_in": "r²SCAN+rVV10", "before_relaxation": {"source": "a calculated one from the Alexandria database", "space_group": "R-3m", "cell": {"a": 4.466, "c": 21.87}, "sites": [["La", "3a", 0, 0, 0], ["Ac", "3b", 0, 0, 0.5], ["As", "6c", 0, 0, 0.2533]]}}, "values": {"formation_energy_eV_per_atom": -1.799, "energy_above_hull_meV_per_atom": 7, "cohesive_energy_eV_per_atom": 5.35, "band_gap_eV": 0.14, "gap_is_direct": false, "least_direct_gap_eV": 0.41, "density_g_per_cm3": 6.86, "volume_Å3_per_atom": 31.2, "magnetic_order": "none", "formation_energy_with_spin_orbit_eV_per_atom": -1.8, "band_gap_with_spin_orbit_eV": 0.0, "states_at_fermi_level_with_spin_orbit_per_eV_per_atom": 0.004, "dimensions_of_bonding": 3, "is_polar": false, "nearest_neighbours_Å": {"La–As": 3.11, "Ac–As": 3.19}, "neighbours": {"La": "6 As at 3.11 Å [LaAs₆ octahedron]", "Ac": "6 As at 3.19 Å [AcAs₆ octahedron]", "As": "3 La at 3.11 Å and 3 Ac at 3.19 Å"}, "lowest_mixture_of_other_formulas": [{"formula": "AcAs", "space_group": "Fm-3m", "share_of_atoms": 0.5, "formation_energy_eV_per_atom": -1.778, "structure_is_by_analogy": true}, {"formula": "LaAs", "space_group": "Fm-3m", "share_of_atoms": 0.5, "formation_energy_eV_per_atom": -1.834, "structure_is_from": "the Materials Project"}], "energy_above_that_mixture_meV_per_atom": 7}, "notes_on_the_results": {"notes": ["The values with spin–orbit coupling rest on a further run, with no atom moved. All the others leave it out. The states at the Fermi level that it has with the coupling are averaged over about 0.1 eV, and the mesh of k-points doesn't resolve so few.", "With a gap as narrow as this crystal's, r²SCAN+rVV10 can put the wrong valley lowest, as it does in Ge.", "Through its 6 As, La shares edges with 6 La and 6 Ac, and corners with 6 Ac. Through its 6 As, Ac shares edges with 6 La and 6 Ac, and corners with 6 La.", "No moments survive from a start with parallel spins.", "The band gap is indirect, from Γ to the zone-boundary point k = (0, 0.5, 1). The least direct gap lies at the zone-boundary point k = (0, 0.5, 1). Here k is in the reciprocal axes of the conventional cell.", "With spin–orbit coupling any gap is at most 0.03 eV.", "In r²SCAN+rVV10, a gap as narrow as this crystal's is often half the real one, or less."]}, "run_times": {"relaxation_and_ground_state": ["The learned potential PET-MAD, first guess at the structure, which DFT may not use (4 atoms): 13 s on 4 vCPUs (Intel Xeon).", "r²SCAN+rVV10 single point, 6 runs (4 atoms): from 4 s (108 k-points, spin-polarised, light settings) to 10 s (108 k-points, spin-polarised) on 4 vCPUs (AMD EPYC), summing to 39 s.", "r²SCAN+rVV10 relaxation (4 atoms, 338 k-points, 6 steps): 37 s on 4 vCPUs (AMD EPYC).", "r²SCAN+rVV10 single point with band energies, 4 runs (4 atoms, 196 k-points): from 5 s (bands at 9 k-points) to 8 s (bands at 99 k-points) on 4 vCPUs (AMD EPYC), summing to 25 s.", "r²SCAN+rVV10+SOC single point with band energies (4 atoms, 108 k-points, bands at 9 k-points): 18 s on 4 vCPUs (AMD EPYC).", "r²SCAN+rVV10+SOC single point with density of states (4 atoms, 1,323 k-points): 69 s on 16 vCPUs (Intel Xeon).", "Together these used 27 vCPU-minutes."]}}